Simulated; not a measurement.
{"formula": "NaFeS2", "space_group": "C2/m", "property": "electric field gradients and quadrupole couplings", "method": {"name": "r²SCAN+rVV10", "program": "dft", "known_error": "In our tests on 74 crystals, none a known magnet or with a U, 83 quadrupole couplings lay typically 10% from the measured ones, but small ones can be far off, and in four salts with nearly degenerate d orbitals Fe's Mössbauer splittings were mostly 1.6 to 3 times too large."}, "notes": ["The gradients are for atoms at rest. Vzz is the tensor's principal value of largest size. A coupling is the size of eQVzz/h, for the isotope's tabulated quadrupole moment Q (Stone, IAEA, INDC(NDS)-0833, 2021). A site's number counts its element's sites in the structure's order.", "The gradients are those of the magnetic state, whose order, uneven filling of the orbitals or slight distortion can give a site a gradient or an asymmetry that the structure's symmetry forbids. Where it makes a site's atoms differ, the largest is given. An NQR line leaves out the hyperfine field of that order, which would split it.", "The remaining notes are on the crystal's structure and ground state.", "Another structure of this formula, one from our own calculations in space group P-1, lies 21 meV per atom below the crystal.", "Without a U, the gap in r²SCAN+rVV10 of a compound with moments on an open d shell can be several times too narrow.", "r²SCAN+rVV10 can choose the wrong magnetic order, or give one to a crystal that really has none."], "values": {"sites": {"Na": {"Vzz_1e21_V_per_m2": -0.82, "asymmetry": 0.21, "Vzz_axis": "at 21° to its shortest bond (to S)", "isotope": "23Na", "quadrupole_coupling_size_MHz": 2.07, "highest_NQR_line_MHz": 1.04}, "Fe": {"Vzz_1e21_V_per_m2": -2.34, "asymmetry": 0.34}, "S1": {"Vzz_1e21_V_per_m2": -4.54, "asymmetry": 0.15, "isotope": "33S", "quadrupole_coupling_size_MHz": 7.62, "highest_NQR_line_MHz": 3.83}, "S2": {"Vzz_1e21_V_per_m2": -5.66, "asymmetry": 0.14, "isotope": "33S", "quadrupole_coupling_size_MHz": 9.5, "highest_NQR_line_MHz": 4.77}}}, "structure": {"cell": {"a": 11.972, "b": 5.321, "c": 6.045, "beta": 114.41}, "sites": [["Na", "4i", 0.1891, 0, 0.7576], ["Fe", "4g", 0, 0.2511, 0], ["S", "4i", 0.1394, 0, 0.2662], ["S", "4i", 0.4131, 0, 0.1781]], "relaxed_in": "r²SCAN+rVV10", "starting_structure": "a calculated one from the Materials Project"}, "ground_state": {"method": "r²SCAN+rVV10", "program": "dft", "energy_above_hull_meV_per_atom": 45, "magnetic_order": "antiferromagnetic"}, "notes_on_the_results": {"notes": ["The remaining notes are on the crystal's structure and ground state.", "The crystal's relaxation began in space group I222 with 8 atoms in the primitive cell, and didn't keep that symmetry."]}, "run_times": {"this_property": ["r²SCAN+rVV10 single point with electric field gradients (16 atoms, 120 k-points, spin-polarised): 45 s on 16 vCPUs (AMD EPYC)."]}}